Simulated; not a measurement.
{"title": "A matched pair for the selective deposition of Ru: Ru(EtCp)₂, with BuSH as the inhibitor, on Ru(0001) and on AlN", "precursor": "Ru(EtCp)₂ [bis(ethylcyclopentadienyl)ruthenium]", "inhibitor": "BuSH [butanethiol]", "co-reactant": "H₂ [hydrogen]", "series": ["Selective deposition: Ru(EtCp)₂ [bis(ethylcyclopentadienyl)ruthenium], after each inhibitor, on two surfaces. The first is bare Ru(0001), and the second is AlN(0001), with NH₂ on three in four of the top Al atoms and NH₃ on the rest", "Selective deposition: Ru(EtCp)₂ [bis(ethylcyclopentadienyl)ruthenium], after BuSH [butanethiol], on two surfaces. The first is bare Ru(0001), and the second is each member in turn"], "method": "Plane-wave PAW DFT, on periodic slabs. Learned potentials quenched any glass and proposed the poses and paths, and r²SCAN+rVV10 refined the lowest, so it gives the structures, bond lengths and charges. The other functionals' energies are single points on those structures, with hybrids only where the slab has a gap. A lower pose or path may exist, and only a few sorts of first reaction were searched. On a layer those were up to three sorts at what is left of the surface, and one attack on the inhibitor.", "known_errors": "Such calculations failed our test of whether they predict a measured selectivity. A kinetic rule, which we fixed beforehand, turned their energies into a call of growth on one surface, on the other, or with no selectivity. It was right for 22 of 50 published cases (44%), where always saying “no selectivity” is right for 25. Of the 25 selective cases it got 6 and had 3 backwards, and it called 9 of the other 25 selective. Where all the functionals agreed it was right for 19 of 38. On 24 further cases it got 11, as does that same guess. This tests the slabs, the energies and that rule together, and says nothing of any one energy's accuracy. The simpler comparisons of rates that are given here weren't tested themselves, and neither they nor the methods' agreement should be read as a forecast of whether or where a film grows. Each surface is one small, ideal patch, which is taken to stay as it is. A rate is that of the most reactive site that was found, however scarce, so a face with few such sites can seem as reactive as one with many. Steps, grain boundaries, dirt, later reactions, the precursor's decomposition in the gas and the growth of nuclei are left out, so a ratio of first steps' rates isn't a film's selectivity. This method's transition states missed our check against measurements: r²SCAN+rVV10 put 18 of 19, mostly of small molecules on silicon and metals, lower against the gas than experiments do, and was off by 0.38 eV on average (76% of their mean size, or 3.7 decades in a rate at 250 °C), and rev-vdW-DF2 by 0.30 eV (59%). A second check judged r²SCAN+rVV10's mean errors by pass marks that we fixed beforehand. Its measurements are mostly of small molecules, and its desorptions mostly of weakly bound ones, near 200 K. The 55 free-energy barriers to desorption from metals were 22% off, mostly too high, which passes, but is no better than guessing one value for all (rev-vdW-DF2 was 30% off, mostly too low, and misses). Without Au and Ag r²SCAN+rVV10's error is 32%, which would miss. The 31 on bare oxides and graphite were 18% off, which passes (rev-vdW-DF2 was 29% off, and misses). The 20 prefactors of desorption were 1.5 decades off, mostly too high, which only just passes, but is no better than guessing one value for all. The 16 free-energy barriers to a first reaction on metals were 26% off, mostly too low, which misses (rev-vdW-DF2 was 26% off, mostly too low, and misses). The 14 free-energy barriers to a layer's decomposition on metals were 51% off, mostly too high, which misses, and is no better than guessing one value for all (rev-vdW-DF2 was 50% off, and misses). The worst was four times too high, in a perfect layer that left its fragments no free site, and 3 more layers gave no value. The 10 chances that a precursor reacts at a collision were 4.2 decades off, too high in 8, which misses, and is no better than guessing one value for all (rev-vdW-DF2 was 4.0 decades off, too high in 8, and misses). About half of those references are our estimates from the dose that saturates a face, whereas the calculation is for its best site. The 12 chances that H₂ or CH₄ reacts at a collision with a metal were 1.6 decades off, too high in 12, which passes (rev-vdW-DF2 was 1.0 decades off, too high in 10, and passes). The 43 full layers' densities were 27% off, which misses. On metals the outcome was right for 42 of 43 molecules that react on heating, and 18 of 27 that leave whole, which misses. Another 5 of its slowest cases hadn't ended. No rate was checked for a precursor of Mo, Ru or Hf, on a native oxide, or for any precursor on a layer.", "definitions": "Energies are electronic ones, in eV, with no zero-point term. A binding energy, a top and a reaction energy count from the surface and the molecule apart, and are negative where they lie lower. A reaction's top is its highest saddle, or what stands in for one, and its products may lie higher still. Its barrier is that top above the whole molecule's bound state, as it's given. No barrier was searched between that state and the gas or a path's start, so the desorption barrier is taken as the binding's size. A reaction's values are those of the site where its path was followed, and its product may lie lower at another. A table of the fastest reaction's rates takes each method's own fastest at each temperature. But on a layer each reaction's way in from the gas was followed too, and gives the top where it's the harder step. A layer's loss counts from the intact layer, with any co-reactant apart. It's that of one of the better-held molecules, so a weaker one may go sooner, and the last ones later. A method that has no value for it is given r²SCAN+rVV10's in the fates. Those and the uptakes are a freshly dosed layer's, before any co-reactant. A star marks what is bound to the surface, and ·H a molecule or ligand that has taken up a hydrogen.", "rates": {"about": "Rates are by transition-state theory, from each named method's energies on r²SCAN+rVV10's structures, with a value for each temperature. The spread is the range of the methods' logarithms. rev-vdW-DF2 and optB88-vdW are close kin, so their agreement shows little. Gases are ideal, with their translation, rigid rotation, symmetry number and spin. Calculated vibrations are r²SCAN+rVV10's harmonic ones, of the whole molecule and of the surface's light atoms that it engages. A small imaginary one counts as real, and any under 50 cm⁻¹ is raised to that. Estimated vibrations come from a rule of ours, which turns a gas's rigid motions into soft vibrations and is fitted to calculated ones, so their prefactors are only typical ones. On 919 calculated states, most of them outside that fit, it misses the free energy's thermal part by 12% on average (about 13-fold in a rate at 280 °C), and by far more with bulky ligands, so it's shifted to match a like calculated state where there is one. For a bulky precursor that is bonded or reacting on an insulator's layer, that shift instead comes from fits of ours to how tightly its structure is held, made on about 4,000 calculated states. With each face left out in turn, they miss those states' thermal part by 5% on average (about threefold in a rate at 250 °C). They're less sure in the most crowded states, and at a top that is no saddle. On a conductor's layer the same fits are used, and are less sure, since they were made on insulators. They're corrected there by half of their mean miss on the clean face, for that precursor or else for others. Every site is taken to cover 0.2 nm², to match the calculated one, to ignore its neighbours and to trap each molecule that strikes it while it's empty. Desorption follows from that by detailed balance. “At once” marks a constant over kT/h, about 10¹³ s⁻¹, where this theory fails and no spread is given. A reaction's rate is how fast an unreacted site is converted for good, if that were its only reaction. A product can fall back until its by-product leaves, or until a further step uses it up, which is assumed to take a second. Only the time that a site spends unreacted is counted, so a rate can exceed that step's. A layer's group that leaves as a molecule counts as lost only once it's in the gas. An H atom that splits off an arriving molecule on a metal is assumed not to return. The rate includes the wait for a molecule, so it can't exceed the collisions, and methods that all reach that limit may still differ on the barrier. Tunnelling, other conformers and a weakly bound molecule's free gliding are left out, so the spread isn't the whole error. These are single steps on an ideal face, and not rates of growth.", "celsius": [150, 250, 350], "pressures_Pa": {"precursor": 10, "inhibitor": 100, "co-reactant": 100}}, "surfaces": {"Ru(0001)": {"is": "bare Ru(0001)", "work_function_eV": {"r²SCAN+rVV10": 5.15}}, "AlN": {"is": "AlN(0001), with NH₂ on three in four of the top Al atoms and NH₃ on the rest", "note": "The slab is undoped, so the field of the crystal's spontaneous polarisation isn't screened by carriers. Its lowest empty level lies at its back, which narrows its gap and can take an adsorbate's electron.", "slab's_band_edges_from_the_vacuum_eV": {"r²SCAN+rVV10": {"highest_filled": -5.23, "lowest_empty": -2.35}, "HSE06-D3(BJ)": {"highest_filled": -5.87, "lowest_empty": -2.41}}}}, "precursor_on_the_clean_surfaces": {"Ru(0001)": {"cell": "1.01 nm², 64 atoms before the gas, 3×3 k-points and 510 eV", "doubts": ["Some of these results are doubtful; see the notes after them."], "whole_molecule": {"held_by": "3 bonds between its Ru and the face's Ru and 5 bonds between its C and the face's Ru", "shortest_distances_Å": {"its Ru to the face's Ru": 2.56, "its C to the face's Ru": 2.14}, "its_most_stretched_bond": "Ru–C, by 114%", "bader_charge_of_the_bound_molecule_e": -0.38, "binding_energy_eV": {"r²SCAN+rVV10": -3.15, "rev-vdW-DF2": -2.7, "optB88-vdW": -2.62, "spread": "0.53 eV (17%)"}, "vibrations": "calculated", "desorption": {"log10_prefactor_per_second_at_250_C": 18.1, "log10_rate_constant_per_second": {"r²SCAN+rVV10": [-20.3, -13.0, -8.0], "rev-vdW-DF2": [-15.0, -8.6, -4.3], "optB88-vdW": [-14.0, -7.9, -3.7], "spread": [6.3, 5.1, 4.3]}}}, "fastest_reaction_by_r²SCAN+rVV10_at_250_C": {"equation": "Ru(EtCp)₂ → C₁₄H₁₇Ru* + H*, by C–H scission", "doubts": ["Its top is the highest structure on the lowest way through all that DFT's search calculated, and may be no true saddle.", "Some of these results are doubtful; see the notes after them."], "sort": "scission of one of its C–H bonds", "lengths_at_its_top_Å": {"C–H, parting": 1.44}, "bader_charge_of_the_gas's_atoms_at_its_end_e": -0.59, "reaction_energy_eV": {"r²SCAN+rVV10": -3.94, "rev-vdW-DF2": -3.44, "optB88-vdW": -3.31, "spread": "0.63 eV (16%)"}, "vibrations": "calculated", "log10_prefactor_per_second_at_250_C": 13.0, "notes_on_the_results": {"doubts": ["An approximate top stands in for its transition state, so its rate is rough.", "On its path the molecule comes near its periodic image, so the values include that contact."]}}, "other_reactions": [{"equation": "Ru(EtCp)₂ → Ru(EtCp)* + EtCp*", "no_result": "DFT followed it, but its top, its product or its rate was unsound, so its values are left out. As calculated it wasn't clearly faster than those that are given, though it might be."}], "notes_on_the_results": {"doubts": ["The bound molecule comes within 2.3 Å of its periodic image, so its energy includes that contact.", "The bound molecule has a bond far longer than in the gas (Ru–C, by 114%), so it's only loosely called whole. Its binding, and the barriers that count from it, are those of a molecule that has already opened or partly come apart."]}}, "AlN": {"cell": "1.00 nm², 144 atoms before the gas, 1×1 k-points and 510 eV", "doubts": ["Some of these results are doubtful; see the notes after them."], "whole_molecule": {"held_by": "no bond or hydrogen bond, going by distances", "shortest_distances_Å": {"its H to the face's N": 2.46}, "bader_charge_of_the_bound_molecule_e": -0.03, "binding_energy_eV": {"r²SCAN+rVV10": -0.82, "rev-vdW-DF2": -0.71, "optB88-vdW": -1.01, "HSE06-D3(BJ)": -0.85, "ωB97M-V": -0.94, "spread": "0.30 eV (37%)"}, "vibrations": "calculated", "desorption": {"log10_prefactor_per_second_at_250_C": 17.3, "log10_rate_constant_per_second": {"r²SCAN+rVV10": [8.9, 10.5, 11.6], "rev-vdW-DF2": [10.1, 11.5, 12.5], "optB88-vdW": [6.6, 8.7, 10.0], "HSE06-D3(BJ)": [8.4, 10.1, 11.3], "ωB97M-V": [7.4, 9.3, 10.6], "spread": [3.5, 2.8, 2.5]}}}, "fastest_reaction_by_r²SCAN+rVV10_at_250_C": {"equation": "N–H* + Ru(EtCp)₂ → N–Ru(EtCp)* + EtCpH", "doubts": ["Some of these results are doubtful; see the notes after them."], "sort": "exchange of its EtCp with the face's N–H", "lengths_at_its_top_Å": {"N–H, parting": 1.48, "H–C, forming": 1.27, "Ru–N, forming": 2.37}, "reaction_energy_with_the_by_product_in_the_gas_eV": {"r²SCAN+rVV10": 1.0, "rev-vdW-DF2": 1.05, "optB88-vdW": 0.81, "HSE06-D3(BJ)": 0.92, "spread": "0.24 eV (24%)"}, "desorption_barrier_of_the_by_product_eV": "The products lie under 0.1 eV higher apart than where the path ended, which may be a strained state.", "vibrations": "calculated", "log10_prefactor_per_second_at_250_C": 12.9, "notes_on_the_results": {"doubts": ["Another proposed path, which might be lower, came to nothing in DFT."]}}, "notes_on_the_results": {"doubts": ["The bound molecule comes within 2.6 Å of its periodic image, so its energy includes that contact."]}}}, "inhibitor_on_the_clean_surfaces": {"Ru(0001)": {"cell": "1.01 nm², 64 atoms before the gas, 3×3 k-points and 510 eV", "whole_molecule": {"held_by": "2 bonds between its S and the face's Ru", "shortest_distances_Å": {"its S to the face's Ru": 2.3}, "bader_charge_of_the_bound_molecule_e": -0.01, "binding_energy_eV": {"r²SCAN+rVV10": -2.08, "rev-vdW-DF2": -1.77, "optB88-vdW": -1.71, "spread": "0.37 eV (18%)"}, "vibrations": "calculated", "desorption": {"log10_prefactor_per_second_at_250_C": 18.3, "log10_rate_constant_per_second": {"r²SCAN+rVV10": [-5.8, -1.2, 1.9], "rev-vdW-DF2": [-2.1, 1.8, 4.5], "optB88-vdW": [-1.4, 2.4, 4.9], "spread": [4.4, 3.6, 3.0]}}}, "fastest_reaction_by_r²SCAN+rVV10_at_250_C": {"equation": "BuSH → SBu* + H*, by S–H scission", "sort": "scission of its S–H bond", "lengths_at_its_top_Å": {"S–H, parting": 1.4}, "bader_charge_of_the_gas's_atoms_at_its_end_e": -0.54, "reaction_energy_eV": {"r²SCAN+rVV10": -3.55, "rev-vdW-DF2": -3.14, "optB88-vdW": -3.02, "spread": "0.53 eV (15%)"}, "vibrations": "calculated", "log10_prefactor_per_second_at_250_C": 12.3}, "other_reactions": [{"equation": "BuSH → C₄H₉S* + H*, by C–H scission", "doubts": ["Some of these results are doubtful; see the notes after them."], "r²SCAN+rVV10": {"reaction_energy_eV": -2.51}, "notes_on_the_results": {"doubts": ["Its reaction energy is that of a lower form of the product, to which no way was calculated."]}}]}, "AlN": {"cell": "1.00 nm², 144 atoms before the gas, 1×1 k-points and 510 eV", "whole_molecule": {"held_by": "1 hydrogen bond between its H and the face's N", "shortest_distances_Å": {"its H to the face's N": 2.36}, "bader_charge_of_the_bound_molecule_e": -0.02, "binding_energy_eV": {"r²SCAN+rVV10": -0.55, "rev-vdW-DF2": -0.48, "optB88-vdW": -0.66, "HSE06-D3(BJ)": -0.57, "ωB97M-V": -0.57, "spread": "0.18 eV (33%)"}, "vibrations": "calculated", "desorption": {"log10_prefactor_per_second_at_250_C": 17.1, "log10_rate_constant_per_second": {"r²SCAN+rVV10": [11.8, 12.8, "at once"], "rev-vdW-DF2": [12.6, "at once", "at once"], "optB88-vdW": [10.5, 11.8, 12.6], "HSE06-D3(BJ)": [11.5, 12.6, "at once"], "ωB97M-V": [11.4, 12.5, "at once"], "spread": [2.1, null, null]}}}, "fastest_reaction_by_r²SCAN+rVV10_at_250_C": {"equation": "NH₂* + BuSH → SBu* + NH₃", "doubts": ["Some of these results are doubtful; see the notes after them."], "sort": "condensation of its S–H with the face's N–H group", "lengths_at_its_top_Å": {"S–H, parting": 2.48, "H–N, forming": 1.02, "Al–S, forming": 5.35}, "reaction_energy_with_the_by_product_in_the_gas_eV": {"r²SCAN+rVV10": 0.23, "rev-vdW-DF2": 0.22, "optB88-vdW": 0.18, "HSE06-D3(BJ)": 0.03, "spread": "0.20 eV (87%)"}, "desorption_barrier_of_the_by_product_eV": {"r²SCAN+rVV10": 0.27, "rev-vdW-DF2": 0.26, "optB88-vdW": 0.32, "HSE06-D3(BJ)": 0.28, "spread": "0.06 eV (22%)"}, "vibrations": "calculated", "log10_prefactor_per_second_at_250_C": 13.0, "notes_on_the_results": {"doubts": ["Its saddle is very loose, or another motion's."]}}}}, "inhibitor_layers": {"Ru(0001)": {"form": "a layer of C₄H₉S from BuSH, held by S–Ru bonds (BuSH → C₄H₉S* + ½ H₂)", "molecules_in_the_cell": 9, "molecules_per_nm2": 5.7, "height_Å": 7.7, "bonds_to_the_face": {"S–Ru": {"for_each_molecule": 2.8, "mean_Å": 2.37}}, "share_of_the_face_hidden_from_above": 0.99, "widest_opening_from_above_Å": 0.2, "widest_opening_with_one_missing_Å": 2.3, "energy_of_adding_the_first_eV": {"r²SCAN+rVV10": -2.93, "rev-vdW-DF2": -2.64, "optB88-vdW": -2.6, "spread": "0.33 eV (11%)"}, "loss_by_heat": {"equation": "C₄H₉S* → C₄H₉* + S*", "doubts": ["Some of these results are doubtful; see the notes after them."], "reaction_energy_eV": {"r²SCAN+rVV10": 0.16, "rev-vdW-DF2": 0.11, "optB88-vdW": 0.09, "spread": "0.07 eV (44%)"}, "vibrations": "calculated and estimated", "log10_rate_of_crossing_its_top_per_molecule_per_second": {"r²SCAN+rVV10": [4.7, 6.3, 7.4], "rev-vdW-DF2": [5.4, 6.8, 7.8], "optB88-vdW": [5.0, 6.5, 7.6], "spread": [0.7, 0.5, 0.4]}, "notes_on_the_results": {"doubts": ["By r²SCAN+rVV10 at 250 °C its product mostly falls back, so its rate of crossing is an upper limit on its decomposing by this path.", "In C₄H₉S* → C₄H₉* + S* nothing was followed to the gas. Its products were reached by no joined path, and may still lie far above their lowest places. So the molecule may decompose nearly as fast as it crosses that top.", "Its reaction energy is that of a lower form of the product, to which no way was calculated.", "The layer is crowded, in that its weakest molecule gains 1.0 eV less than a lone one in r²SCAN+rVV10. Any one molecule's loss can relieve that, so a fast loss may only thin the layer.", "Some states of C₄H₉S* → C₄H₈ + SH* were found at another of the layer's molecules than its first path, so the atoms that are listed for those may be a bystander's."]}}, "loss_by_H₂": {"equation": "C₄H₉S* + H₂ → BuSH + H*", "doubts": ["Some of these results are doubtful; see the notes after them."], "note": "In r²SCAN+rVV10 its top is crossed far faster than this, and the rate is set by the escape of what leaves.", "reaction_energy_with_the_by_product_adsorbed_eV": {"r²SCAN+rVV10": 0.46, "rev-vdW-DF2": 0.58, "optB88-vdW": 0.65, "spread": "0.19 eV (41%)"}, "reaction_energy_with_the_by_product_in_the_gas_eV": {"r²SCAN+rVV10": 1.57, "rev-vdW-DF2": 1.49, "optB88-vdW": 1.74, "spread": "0.25 eV (16%)"}, "vibrations": "calculated", "log10_rate_per_molecule_per_second": {"r²SCAN+rVV10": [-9.5, -5.2, -2.9], "rev-vdW-DF2": [-7.8, -4.5, -2.4], "optB88-vdW": [-10.8, -6.9, -4.3], "spread": [3.0, 2.4, 1.9]}, "notes_on_the_results": {"doubts": ["Another proposed path, which might be lower, came to nothing in DFT.", "A stretch of its way has no located saddle, and a higher one may lie there.", "Its saddle is very loose, or another motion's.", "This is of H₂'s binding. No bound state of the whole molecule was found.", "The layer is crowded, in that its weakest molecule gains 1.0 eV less than a lone one in r²SCAN+rVV10. Any one molecule's loss can relieve that, so a fast loss may only thin the layer."]}}}, "AlN": {"no_layer": "No layer was built, since by r²SCAN+rVV10 the whole molecule leaves within a second even at 100 °C, and no reaction that was found would leave a lasting product within an hour at 1 kPa and up to 400 °C."}}, "precursor_on_a_full_layer": {"Ru(0001)": {"note": "These take the layer as given, though r²SCAN+rVV10 doesn't show it to stay at 150 or 250 or 350 °C.", "not_searched": ["The clean face's reaction Ru(EtCp)₂ → Ru(EtCp)* + EtCp* wasn't searched here."], "whole_molecule": {"held_by": "no bond or hydrogen bond, going by distances", "shortest_distances_Å": {"its H to an inhibitor's H": 2.16}, "height_of_its_Ru_above_the_undisturbed_layer's_highest_heavy_atom_Å": 3.6, "bader_charge_of_the_bound_molecule_e": 0.01, "binding_energy_eV": {"r²SCAN+rVV10": -0.57, "rev-vdW-DF2": -0.49, "optB88-vdW": -0.75, "spread": "0.26 eV (46%)"}, "vibrations": "estimated", "desorption": {"log10_rate_constant_per_second": {"r²SCAN+rVV10": [12.7, "at once", "at once"], "rev-vdW-DF2": ["at once", "at once", "at once"], "optB88-vdW": [10.7, 12.1, 13.1]}}}}}, "comparison": {"about": "These are calculated steps on ideal slabs, and no forecast of whether or where a film grows, even where the methods agree. A rule that we built on such steps called 22 of 50 published cases of selective deposition rightly (44%), where always saying “no selectivity” gets 25. What follows comes from the same states as the rates above. The precursor's uptake is how often an empty site gains it for at least a second. Where the bound molecule stays that long, every collision is assumed to count, less any that a calculated saddle before that state turns back. Otherwise it's the collisions times the chance of its likeliest reaction that leaves its central atom there. It has a range where a product can fall back or carry that atom off, or where the whole molecule, if it ignored its neighbours, would fill most sites but leaves within a second, as the further step that uses that state up takes a second or no time. Where r²SCAN+rVV10 has a by-product leave within that second, its calculated exit is the further step, and gives no range. By our own criterion the inhibitor stays where a lone molecule takes the layer's form within 100 s at 100 Pa, and then can't return to the gas within a second. A form that loses an H to a metal, or an acidic one to a bare metallic nitride's N or a metal's adsorbed O (whose hop to the metal is assumed), stays instead unless it's over 0.2 eV uphill in free energy, with that H adsorbed or gone as H₂ at 0.1 Pa, and always where we lack the H's energy. The layer is then taken to be complete, unless heat removes one of its molecules, or takes one over the top of a scission on a metal (other than a β hydrogen's), within a second, which may only thin it, and the precursor then has no rate. Nor has it where a form that wouldn't last crosses such a top, or loses one of two fragments other than H, sooner than it returns to the gas. Otherwise, where no form stays the surface is taken to be clean, though a few molecules may still break there, and where only another form does, whose layer wasn't calculated, the precursor has no rate. A layer is full by our own cut-off on what a further molecule gains, and a missing molecule's site is as it was before the inhibitor came. Further bonds, cross-links and reactions of a molecule's leftover ligands are left out, and only a few sorts of loss were searched. A form that has given off a by-product is assumed not to return, though on a hydroxylated oxide it might, by taking a neighbouring OH's proton.", "the_inhibitor's_fate": {"Ru(0001)": {"r²SCAN+rVV10": ["thins or decomposes", "thins or decomposes", "thins or decomposes"], "rev-vdW-DF2": ["thins or decomposes", "thins or decomposes", "thins or decomposes"], "optB88-vdW": ["thins or decomposes", "thins or decomposes", "thins or decomposes"]}, "AlN": {"r²SCAN+rVV10": ["reacts too slowly to stay", "reacts too slowly to stay", "reacts too slowly to stay"], "rev-vdW-DF2": ["reacts too slowly to stay", "reacts too slowly to stay", "reacts too slowly to stay"], "optB88-vdW": ["reacts too slowly to stay", "reacts too slowly to stay", "reacts too slowly to stay"], "HSE06-D3(BJ)": ["reacts too slowly to stay", "reacts too slowly to stay", "reacts too slowly to stay"]}}, "log10_of_the_precursor's_uptake_on_Ru(0001)_over_that_on_AlN": {"without the inhibitor": {"r²SCAN+rVV10": [36.6, 30.5, 26.3], "rev-vdW-DF2": [37.0, 30.8, 26.5], "optB88-vdW": [32.4, 27.1, 23.4], "spread": [4.6, 3.7, 3.1]}}, "at_250_C": {"the inhibitor": "By r²SCAN+rVV10, on Ru(0001) the inhibitor thins or decomposes, and on AlN it reacts too slowly to stay. On Ru(0001) heat breaks up a better-held molecule of the layer in very roughly 10^-6 s (C₄H₉S* → C₄H₉* + S*, +0.2 eV), though its fragments may rejoin. What that leaves can differ from the calculated gap.", "without the inhibitor": "By r²SCAN+rVV10, on Ru(0001) the precursor binds by 3.2 eV and stays, and is assumed to be taken up at every collision, which is an upper limit, as any barrier on its way in is left out. On Ru(0001) its bound state already has a bond far longer than in the gas, and so is partly reacted. On AlN the precursor is taken up by reacting (N–H* + Ru(EtCp)₂ → N–Ru(EtCp)* + EtCpH), at under 10^-10 s⁻¹. On AlN that reaction may have an easier way than the one that is given, so the rate may be too low. Its calculated uptake is at least tenfold faster on Ru(0001) by all 3 methods."}}, "run_times": {"about": "Measured hours of all the calculations that this pair draws on, most of which other records share. A card is a GPU.", "programs": ["dft", "dft", "PET-MAD-S 1.6.0", "dft-python", "simple-dftd3 1.7"], "r²SCAN+rVV10": {"core_hours": 2442.58, "card_hours": 0.34}, "rev-vdW-DF2": {"core_hours": 218.2}, "optB88-vdW": {"core_hours": 267.5}, "HSE06-D3(BJ)": {"core_hours": 0.18, "card_hours": 0.07}, "ωB97M-V": {"core_hours": 0.2, "card_hours": 0.03}, "searches, and other runs": {"core_hours": 854.55, "card_hours": 0.24}}}